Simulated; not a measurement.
{"reaction": "ZnH(NHtBu) → Zn + tBuNH2", "what": "Reductive elimination of H–NHtBu from (tert-butylamido)hydridozinc, in the gas", "ligands": {"NHtBu": "tert-butylamido"}, "about": "Each species is calculated as one uncharged molecule in vacuum, in its lowest form found, whatever its form in a real solid, liquid or vapour. Molecules are chosen to fill series, and some have never been made.", "series": ["Reductive elimination of H–NHtBu from MH(NHtBu), in the gas", "Reductive elimination of H–X from ZnHX, in the gas"], "method": {"program": "The DFT code, in Gaussian basis sets, with all electrons and scalar relativity (X2C).", "structures": "Shapes, conformers and spins were searched with the learned potential OrbMol-v2. The lowest few of each spin were then relaxed in PBE0-D3(BJ), which also gave the harmonic vibrations. That used x2c-TZVPPall on C and H, and the energies' basis on other atoms.", "energies": "Single points on those structures, each with a search for lower electronic states, in x2c-TZVPPall (quadruple zeta from K on) with added diffuse functions, and with no counterpoise correction. Open shells are unrestricted, and so is a singlet where that lowers it. Each species has the spin that is lowest in ωB97M-V, which is the main method. ωB97M(2) is a double hybrid.", "CCSD(T)": "On restricted Hartree–Fock orbitals, in x2c-TZVPPall, plus MP2's change on going to x2c-QZVPPall with added diffuse functions. Hf to Hg instead have cc-pwCVTZ-PP and cc-pwCVQZ-PP, with core potentials. The valence is correlated, with any shells just under it, and the rest is frozen. It isn't extrapolated to a complete basis.", "thermal_terms": "An ideal gas at 1 bar, of rigid rotors with PBE0-D3(BJ)'s unscaled harmonic vibrations. The entropy of modes under about 100 cm⁻¹ is damped by Grimme's formula. Only one conformer counts, so entropies and free energies of floppy molecules are rough. All the methods share these terms, and the spin–orbit shift.", "charges_and_bond_orders": "Intrinsic charges and spin populations come from the DFT code's own form of intrinsic atomic orbitals, and bond orders are Wiberg–Mayer indices in similar orbitals.", "spin_orbit_coupling": "Only degenerate radicals' first-order lowering is counted, from their PBE0 orbitals, or for a free atom from the DFT code's built-in PBE atom."}, "check_against_measurements": "This reaction counts as unchecked, as the check had too few cases like it. On 16 measured enthalpies of reductive elimination (of H2, CH4, SiH4 or a halogen, mostly from groups 13 and 14), ωB97M-V is off by a mean of 11 kJ/mol (3.7%), and passes the marks that were set beforehand.", "check_of_the_search": "Of 139 random reactions that were searched again, with 2.5 times the effort and other random starts, 0 of 263 species and 2 of 32 saddles came out over 4 kJ/mol lower. The largest fall in a barrier was 41 kJ/mol (13%). The reaction enthalpies moved by a mean of 0.1 kJ/mol (0.04%). That leaves out 1 whose repeat hadn't ended.", "doubts": ["Some of these results are doubtful; see the notes after them."], "products_less_reactants": {"enthalpy_at_298_K_kJ_per_mol": {"ωB97M-V": 1.5, "PBE0-D3(BJ)": 1.1, "r²SCAN-D4": 22.5, "ωB97M(2)": 9.4, "CCSD(T)": 18.9}, "agreement": "The 5 values leave its sign open, as at least one is within 4 kJ/mol of zero. They span 21 kJ/mol.", "its_parts_kJ_per_mol": {"ωB97M-V electronic energy": -11.8, "spin–orbit shift": 0.0, "PBE0-D3(BJ) zero-point energy": 12.4, "heating to 298 K": 0.9}, "PBE0-D3(BJ)_entropy_at_298_K_J_per_mol_K": 107, "ωB97M-V_Gibbs_energy_at_1_bar_kJ_per_mol": {"298 K": -30, "500 K": -53, "700 K": -75}, "D3(BJ)_dispersion's_part_of_PBE0's_value_kJ_per_mol": 7.3}, "barrier": {"path": "One step, in the reactant's spin, in which a hydrogen moves from the centre to the ligand, which leaves. No other mechanism was searched, and one may be faster.", "search": "It's the lowest found in 24 tries with the learned potential OrbMol-v2, refined in PBE0-D3(BJ). Only the potential's own saddle, which lies close by, was followed downhill to both sides.", "check_against_measurements": "This reaction counts as unchecked, as the check had too few cases like it. A check on 9 measured activation energies (of β-hydride elimination from alkyls of B, Al and Ga, and of the decay of SiH4, Si2H6 and GeH4) missed its marks, as only 5 gave a saddle in PBE0. With ωB97M-V added for such saddles, 9 of the same cases give one, and ωB97M-V is off by a mean of 10 kJ/mol (6.3%), and most on Si2H6, whose saddle lies under its products. Its changes between like molecules are 83% off, and too few are clear for a verdict.", "from_the_separate_reactants_to_the_saddle_without_tunnelling": {"enthalpy_at_298_K_kJ_per_mol": {"ωB97M-V": 271.9, "PBE0-D3(BJ)": 250.3, "r²SCAN-D4": 240.7, "ωB97M(2)": 272.6, "CCSD(T)": 250.3}, "agreement": "The 5 values agree on its sign. They span 32 kJ/mol, or 12% of ωB97M-V's.", "its_parts_kJ_per_mol": {"ωB97M-V electronic energy": 280.1, "spin–orbit shift": 0.0, "PBE0-D3(BJ) zero-point energy": -7.8, "heating to 298 K": -0.4}, "PBE0-D3(BJ)_entropy_at_298_K_J_per_mol_K": 4, "ωB97M-V_Gibbs_energy_at_1_bar_kJ_per_mol": {"298 K": 271, "500 K": 270, "700 K": 271}, "D3(BJ)_dispersion's_part_of_PBE0's_value_kJ_per_mol": -0.3}, "saddle_in_PBE0-D3(BJ)": {"imaginary_wavenumber_cm⁻¹": 1068, "breaking": [{"bond": "Zn–H", "length_Å": 1.634, "order": 0.5}, {"bond": "Zn–N", "length_Å": 1.998, "order": 0.38}], "forming": [{"bond": "N–H", "length_Å": 1.806, "order": 0.42}], "moving_hydrogen's_intrinsic_charge_e": -0.19, "centre's_intrinsic_charge_e": 0.68, "atoms_Å": "Zn 0.000 0.000 0.000; H 1.151 0.081 -1.157; C 3.279 0.635 2.369; C 3.049 0.073 0.963; C 4.254 0.398 0.082; C 2.854 -1.436 1.038; N 1.841 0.660 0.408; H 3.415 1.718 2.336; H 4.172 0.193 2.818; H 2.423 0.417 3.010; H 5.168 -0.036 0.494; H 4.398 1.479 0.008; H 4.105 0.005 -0.925; H 3.731 -1.920 1.470; H 2.687 -1.852 0.043; H 1.991 -1.681 1.663; H 1.987 1.651 0.218"}}, "rates": {"method": "Transition-state theory for this one path, with no tunnelling or recrossing. It's capped where the step or its reverse would outrun the collisions of hard spheres 5 Å across. It's the forward rate alone, in the high-pressure limit, so a small molecule at a reactor's pressure can be far slower, and a surface far faster. The rates aren't checked against measurements, and an error of 10 kJ/mol changes one 8-fold at 300 °C. The methods share their entropies, whose error can be tenfold too, and isn't in the spread.", "200 °C": {"log10_of_the_rate_per_s": {"ωB97M-V": -16.9, "PBE0-D3(BJ)": -14.5, "r²SCAN-D4": -13.4, "ωB97M(2)": -16.9, "CCSD(T)": -14.5}, "spread_across_methods_in_powers_of_ten": 3.5, "in_ωB97M-V": {"set_by": "the saddle", "ΔH_kJ_per_mol": 271, "log10_of_the_prefactor_of_exp(−ΔH/RT)_per_s": 13.1}}, "300 °C": {"log10_of_the_rate_per_s": {"ωB97M-V": -11.6, "PBE0-D3(BJ)": -9.6, "r²SCAN-D4": -8.7, "ωB97M(2)": -11.6, "CCSD(T)": -9.6}, "spread_across_methods_in_powers_of_ten": 2.9, "in_ωB97M-V": {"set_by": "the saddle", "ΔH_kJ_per_mol": 271, "log10_of_the_prefactor_of_exp(−ΔH/RT)_per_s": 13.1}}, "400 °C": {"log10_of_the_rate_per_s": {"ωB97M-V": -7.9, "PBE0-D3(BJ)": -6.2, "r²SCAN-D4": -5.4, "ωB97M(2)": -7.9, "CCSD(T)": -6.2}, "spread_across_methods_in_powers_of_ten": 2.5, "in_ωB97M-V": {"set_by": "the saddle", "ΔH_kJ_per_mol": 270, "log10_of_the_prefactor_of_exp(−ΔH/RT)_per_s": 13.1}}}, "species": [{"species": "ZnH(NHtBu)", "name": "(tert-butylamido)hydridozinc", "formula": "C4H11NZn", "spin": "singlet", "starts_relaxed": {"by the learned potential": 32, "by DFT, until clearly higher": 1}, "in_PBE0-D3(BJ)": {"bonds_to_the_centre": [{"ligand": "H", "count": 1, "distances_Å": {"Zn–H": 1.503}, "bond_order": 0.63, "relaxed_force_constant_N_per_m": 238, "ligand's_intrinsic_charge_e": -0.47}, {"ligand": "NHtBu", "count": 1, "distances_Å": {"Zn–N": 1.801}, "bond_order": 0.47, "relaxed_force_constant_N_per_m": 351, "ligand's_intrinsic_charge_e": -0.71}], "angles_degrees": {"H–Zn–N": [179]}, "centre's_charge_e": {"intrinsic": 1.18, "Bader": 0.88}, "dipole_moment_D": 0.68, "highest_filled_level_eV": -6.12, "orbital_gap_eV": 5.8, "zero_point_energy_kJ_per_mol": 377.7, "entropy_at_298_K_J_per_mol_K": 378, "strongest_harmonic_infrared_bands_[cm⁻¹,km/mol]": [[512, 49], [1263, 114], [2018, 123], [3036, 47], [3125, 104]], "atoms_Å": "Zn 0.000 0.000 0.000; H -1.247 -0.648 -0.535; C 2.810 0.664 2.682; C 2.639 0.175 1.242; C 3.903 0.500 0.445; C 2.421 -1.332 1.247; N 1.483 0.805 0.630; H 2.944 1.749 2.700; H 3.682 0.210 3.160; H 1.923 0.425 3.270; H 4.789 0.044 0.893; H 4.062 1.580 0.410; H 3.804 0.141 -0.581; H 3.266 -1.853 1.700; H 2.307 -1.709 0.226; H 1.526 -1.591 1.822; H 1.572 1.809 0.598"}}, {"species": "Zn", "name": "zinc atom", "formula": "Zn", "spin": "singlet", "spins_tried": ["singlet", "triplet"], "in_PBE0-D3(BJ)": {"dipole_moment_D": 0.0, "highest_filled_level_eV": -6.69, "orbital_gap_eV": 6.14, "zero_point_energy_kJ_per_mol": 0.0, "entropy_at_298_K_J_per_mol_K": 161, "atoms_Å": "Zn 0.000 0.000 0.000"}}, {"species": "tBuNH2", "name": "tert-butylamine", "formula": "C4H11N", "smiles": "CC(C)(C)N", "spin": "singlet"}], "notes_on_the_results": {"doubts": ["In ωB97M-V, the saddle is a mixture of spins (⟨S²⟩ is 0.20, against 0.00 for a pure singlet), and its energy isn't corrected for that."]}, "run_times": ["search over shapes, conformers and spins, with the learned potential OrbMol-v2, 2 runs (16 to 17 atoms): 21 to 116 s each on 4 vCPUs (AMD EPYC, Intel Xeon).", "PBE0-D3(BJ) relaxations and vibrations, in the DFT code (17 atoms): 117 s on 8 vCPUs (AMD EPYC).", "single points in four functionals, with PBE0's charges and bond orders, in the DFT code, 2 runs (17 atoms): 108 to 231 s each on 8 vCPUs (AMD EPYC).", "PBE0-D3(BJ) relaxations and vibrations, in the DFT code, 2 runs (1 to 16 atoms): 7 to 31 s each on 4 vCPUs (AMD EPYC).", "single points in four functionals, with PBE0's charges and bond orders, in the DFT code, 2 runs (1 to 16 atoms): 11 to 60 s each on 4 vCPUs (AMD EPYC).", "CCSD(T) in a triple-zeta basis, and MP2 in a quadruple-zeta one, in the DFT code, 3 runs (16 to 17 atoms): 29 to 358 s each on 16 vCPUs (AMD EPYC, Intel Xeon).", "CCSD(T) in a triple-zeta basis, and MP2 in a quadruple-zeta one, in the DFT code (1 atoms): 3 s on 4 vCPUs (AMD EPYC).", "search for the saddle point, with the learned potential OrbMol-v2 (17 atoms): 203 s on 4 vCPUs (AMD EPYC).", "PBE0-D3(BJ) saddle search and vibrations, in the DFT code (17 atoms): 220 s on 8 vCPUs (AMD EPYC)."]}